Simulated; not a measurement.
{"formula": "YTiO3", "space_group": "Pnma", "property": "the elastic constants, and the bulk, shear and Young's moduli", "method": {"name": "small strains, starting from the crystal as relaxed in LDA", "program": "our DFT code", "run_in": "LDA", "as_run": ["Our DFT code strained the relaxed crystal, in LDA."], "in_general": "The cell is strained slightly along each independent direction, its atoms are relaxed, and the elastic constants are read from the stresses, in the ground state's own method and magnetic order. The moduli are Hill's means for a dense polycrystal at 0 K. They say how a perfect crystal gives at first, and nothing of when it yields or breaks. Our DFT code, VASP or ABINIT gives the forces and stresses, and our own scripts fit the constants to them. Outside our DFT code they also relax the atoms, and they correct VASP's stress for its cutoff.", "caveats": ["The ground state's runs didn't search the filling of the open d or f shell, so a state of lower energy, perhaps with a gap, may have been missed."]}, "notes": ["Our DFT code strained the relaxed crystal, in LDA."], "structure": {"cell": {"a": 5.585, "b": 7.509, "c": 5.208}, "sites": [["Y", "4c", 0.0743, 0.25, 0.4798], ["Ti", "4a", 0, 0, 0], ["O", "4c", 0.4609, 0.25, 0.6123], ["O", "8d", 0.1982, 0.556, 0.6895]], "relaxed_in": "LDA", "starting_structure": "a measured one from the Crystallography Open Database"}, "values": {"bulk_modulus_in_GPa": 214, "shear_modulus_in_GPa": 86, "Young's_modulus_in_GPa": 228}, "notes_on_the_results": {"notes": ["Elastic constants in GPa (atoms relaxed under strains of about 2%, x along a and y in the plane of a and b): C₁₁ = 346, C₁₂ = 154, C₁₃ = 188, C₂₂ = 341, C₂₃ = 128, C₃₃ = 308, C₄₄ = 70.0, C₅₅ = 91.2, C₆₆ = 101.", "A polycrystal, by Hill's mean: bulk modulus 214 GPa, shear modulus 86.1 GPa, Young's modulus 228 GPa, Poisson's ratio 0.32."]}, "run_times": {"this_calculation": ["Our DFT code, LDA relaxation in a fixed cell for the elastic constants, 7 runs (20 atoms, 1,404 k-points, spin-polarised): from 3.0 min (3 steps) to 26 min (6 steps) on 16 vCPUs, summing to 89 min."]}}